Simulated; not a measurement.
{"formula": "C13H32Br2N2O2", "space_group": "P1", "property": "orbital make-up of the electronic states", "method": {"name": "r²SCAN+rVV10, with Löwdin's projections of the states", "program": "our DFT code", "known_error": "In our tests on 61 crystals, our DFT code and VASP agreed within 0.05 eV on a centre and 1 point on a share nine times in ten, but another choice of orbitals often changes a share by 10 to 60% of itself, and typically moves a centre by 0.1 eV, or by 0.3 for an early metal's d and 0.7 for a metal's p."}, "notes": ["Our DFT code projects the states on free atoms' orbitals, made orthogonal by Löwdin's method, and our own script averages over energy, so counts and shares are approximate.", "A shell's centre is the mean energy of the middle 80% of its filled states, over all its element's atoms, and its marks are the means around their 10% and 90% points. Its count includes its share of the bonds, so a formally empty shell has one too.", "What a shell has below the lowest energy that is counted, as in the 2s bands of N, O and F, is left out, so its count can be short.", "Energies are from the valence-band top, and states are counted down to −12 eV. A shell may have gaps between its marks, so its centre is a mean and needn't be a level. Weight in a distant band can pull a mark far out, and the centre too.", "The shares of the highest filled and the lowest empty state are means over any states that are degenerate with them. Those within 0.3 eV can differ, since a flatter band nearby can outweigh that state.", "These states are calculated without spin–orbit coupling, which would split Br 4p.", "The remaining notes are on the crystal's structure and ground state.", "In a crystal of molecules, the gap in r²SCAN+rVV10 was typically 35 to 45% narrower than by G₀W₀ in our tests."], "caution": "Some of these results are doubtful; see the notes after them.", "structure": {"cell": {"a": 6.812, "b": 6.835, "c": 10.617, "alpha": 103.57, "beta": 93.48, "gamma": 111.69}, "sites": [["C", "1a", 0, 0, 0], ["C", "1a", 0.0091, 0.0575, 0.8698], ["C", "1a", 0.0711, 0.7499, 0.2491], ["C", "1a", 0.1502, 0.6167, 0.1408], ["C", "1a", 0.2042, 0.44, 0.3712], ["C", "1a", 0.2268, 0.8111, 0.3752], ["C", "1a", 0.3586, 0.6242, 0.2062], ["C", "1a", 0.5492, 0.8011, 0.578], ["C", "1a", 0.5579, 0.7519, 0.4321], ["C", "1a", 0.6646, 0.0975, 0.8518], ["C", "1a", 0.6876, 0.741, 0.8366], ["C", "1a", 0.7749, 0.9179, 0.6544], ["C", "1a", 0.7914, 0.7935, 0.9781], ["H", "1a", 0.0712, 0.2318, 0.8763], ["H", "1a", 0.0298, 0.4494, 0.1042], ["H", "1a", 0.0499, 0.3734, 0.307], ["H", "1a", 0.0728, 0.8992, 0.2283], ["H", "1a", 0.0966, 0.9803, 0.8078], ["H", "1a", 0.1435, 0.9739, 0.027], ["H", "1a", 0.1542, 0.7994, 0.4631], ["H", "1a", 0.1794, 0.6842, 0.057], ["H", "1a", 0.1789, 0.4658, 0.4731], ["H", "1a", 0.2503, 0.2899, 0.6762], ["H", "1a", 0.2884, 0.3313, 0.3476], ["H", "1a", 0.3516, 0.9746, 0.3932], ["H", "1a", 0.3942, 0.4794, 0.1717], ["H", "1a", 0.4279, 0.2441, 0.6065], ["H", "1a", 0.458, 0.9026, 0.6032], ["H", "1a", 0.469, 0.6489, 0.6036], ["H", "1a", 0.4923, 0.771, 0.202], ["H", "1a", 0.4959, 0.014, 0.8092], ["H", "1a", 0.5137, 0.683, 0.8215], ["H", "1a", 0.6301, 0.6333, 0.4017], ["H", "1a", 0.6462, 0.9011, 0.4045], ["H", "1a", 0.6819, 0.1292, 0.9583], ["H", "1a", 0.6666, 0.31, 0.4366], ["H", "1a", 0.6874, 0.828, 0.0464], ["H", "1a", 0.7372, 0.6265, 0.7705], ["H", "1a", 0.7368, 0.2496, 0.8245], ["H", "1a", 0.8005, 0.4024, 0.5798], ["H", "1a", 0.8211, 0.6536, 0.9926], ["H", "1a", 0.8563, 0.0795, 0.6395], ["H", "1a", 0.8708, 0.8217, 0.6275], ["H", "1a", 0.9079, 0.6502, 0.2577], ["H", "1a", 0.9946, 0.1317, 0.0791], ["O", "1a", 0.3052, 0.1769, 0.6475], ["O", "1a", 0.6568, 0.3508, 0.5301], ["N", "1a", 0.339, 0.6548, 0.35], ["N", "1a", 0.7793, 0.9543, 0.8], ["Br", "1a", 0.0979, 0.5517, 0.7388], ["Br", "1a", 0.6107, 0.205, 0.2136]], "relaxed_in": "r²SCAN+rVV10", "starting_structure": "a measured one from the Crystallography Open Database"}, "values": {"filled_shells": {"C 2p": {"electrons_per_atom": 3.0, "centre_eV": -4.81, "lower_mark_eV": -8.4, "upper_mark_eV": -2.8}, "H 1s": {"electrons_per_atom": 0.6, "centre_eV": -5.17, "lower_mark_eV": -9.2, "upper_mark_eV": -2.6}, "O 2p": {"electrons_per_atom": 5.0, "centre_eV": -3.42, "lower_mark_eV": -7.3, "upper_mark_eV": -1.0}, "N 2p": {"electrons_per_atom": 2.6, "centre_eV": -6.08, "lower_mark_eV": -9.8, "upper_mark_eV": -3.4}, "Br 4p": {"electrons_per_atom": 5.7, "centre_eV": -0.2, "lower_mark_eV": -0.7, "upper_mark_eV": 0.0}}, "shares_within_0.3_eV_of_the_valence_band_top_percent": {"Br 4p": 92, "C 2p": 4, "O 2p": 2, "H 1s": 1, "the rest": 1}, "shares_within_0.3_eV_of_the_conduction_band_bottom_percent": {"H 1s": 45, "C 2p": 8, "Br 4p": 1, "O 2p": 1, "N 2p": 1, "the rest": 44}, "shares_of_the_highest_filled_state_percent": {"Br 4p": 92, "C 2p": 6, "H 1s": 1, "the rest": 1}, "shares_of_the_lowest_empty_state_percent": {"H 1s": 47, "C 2p": 7, "O 2p": 1, "Br 4p": 1, "the rest": 44}}, "ground_state": {"method": "r²SCAN+rVV10", "program": "our DFT code", "energy_above_hull_meV_per_atom": 102, "magnetic_order": "none"}, "notes_on_the_results": {"notes": ["The rest of the states lies in shells that aren't named, such as most elements' outer s, or in no orbital, as between the atoms. At the conduction-band bottom it is so large that the named shells are a poor description.", "The remaining notes are on the crystal's structure and ground state.", "Its volume ends 6% smaller than in the measured structure from which it began. The calculation leaves out thermal and zero-point expansion."]}, "run_times": {"this_property": ["Our DFT code, r²SCAN+rVV10 single point with density of states (51 atoms, 48 k-points, 486-point k-mesh for the density of states): 5.0 min on 16 vCPUs (Intel Xeon)."]}}